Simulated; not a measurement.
{"formula": "Ba3Mg2PuO9", "space_group": "P-3m1", "property": "plasma frequency and Fermi velocity", "method": {"name": "r²SCAN", "program": "The DFT code and BoltzTraP2 26.3.1", "known_error": "In our tests on 28 metals, its plasma frequencies missed the measured ones by 13% in the median and were mostly too high, most of all in the magnets Fe and FeSn, at 1.7 and 2.6 times the measured."}, "notes": ["BoltzTraP2 interpolated the bands from 1009 irreducible k-points. The sums over the Fermi surface are at 300 K, without spin–orbit coupling, averaged over magnetic domains. The plasma frequency is Drude's, unscreened. All electrons are taken to have one mean free path λ, which isn't calculated. Correlations that make electrons heavier are left out.", "In reality an actinide's 5f bands are much changed by spin–orbit coupling and by correlation, which are left out, so these figures are only a rough guide wherever those bands reach the Fermi level.", "These are the figures of the magnetic order that is given, and can change much with that order.", "The remaining notes are on the crystal's structure and ground state.", "A partly filled 5f shell has several states in r²SCAN, and a calculation can end in one that is up to 0.1 eV per atom above the lowest, with another gap and another ranking of the magnetic orders.", "r²SCAN can give a metal moments that are too large, or that the real one lacks, and can choose the wrong order."], "caution": "Some of these results are doubtful; see the notes after them.", "structure": {"cell": {"a": 5.808, "c": 7.299}, "sites": [["Ba", "1a", 0, 0, 0], ["Ba", "2d", "1/3", "2/3", 0.304], ["Mg", "2d", "1/3", "2/3", 0.8415], ["Pu", "1b", 0, 0, 0.5], ["O", "3e", 0.5, 0, 0], ["O", "6i", 0.162, 0.838, 0.6588]], "relaxed_in": "r²SCAN", "starting_structure": "a calculated one from the Alexandria database"}, "values": {"plasma_frequency_eV": 1.07, "rms_fermi_velocity_1e5_m_per_s": 2.11, "resistivity_times_mean_free_path_1e-16_ohm_m2": 95.8, "lowest_plasma_frequency_eV": 0.08, "highest_plasma_frequency_eV": 1.31, "resistivity_times_mean_free_path_along_best_axis_1e-16_ohm_m2": 64.0, "resistivity_times_mean_free_path_along_worst_axis_1e-16_ohm_m2": null, "spin_polarisation_of_current_percent": -100}, "ground_state": {"method": "r²SCAN", "program": "dft", "energy_above_hull_meV_per_atom": 49, "magnetic_order": "ferrimagnetic"}, "notes_on_the_results": {"notes": ["The plasma frequency is 1.31 eV in the ab plane and 0.08 along c, with a root mean square of 1.07.", "The resistivity times λ is 64.0 × 10⁻¹⁶ Ω m² in the ab plane and 12000 along c, with a harmonic mean of 95.8. A product of over 999 isn't given as a value, since it is only rough, and the k-mesh's noise can make it far too low.", "The mean plasma frequency is 0.00 eV for the majority spin and 1.07 eV for the minority spin, which add in squares. In these sums the two spins have 0.00 and 0.14 states per eV and atom. With one relaxation time, the current's spin polarisation is 100%, in favour of the minority spin.", "A plasma frequency under 0.2 eV may be mostly the k-mesh's noise.", "The remaining notes are on the crystal's structure and ground state.", "The ground state's moments on plutonium are the spins alone, without the orbital moments that spin–orbit coupling brings. The real moments on plutonium, and their order, may be quite different, or they may vanish.", "In its magnetic order, a distortion strains the crystal by up to 0.3% and shifts atoms by up to 0.05 Å, which is averaged out in the structure that is given.", "The ground state's Fermi level lies about 0.4 eV below a gap of about 0.7 eV, with 2 holes between them for every 30 atoms. r²SCAN puts the filled 5f levels of plutonium too high and the empty ones too low, which can close a gap, and then makes its magnetic order unreliable. Such salts are usually insulators, so the real crystal may well have a gap."]}, "run_times": {"this_property": ["r²SCAN single point with band energies, 10 runs (30 atoms, 225 k-points, spin-polarised): from 2.7 min (bands at 209 k-points) to 6.0 min (bands at 320 k-points) on 16 vCPUs (Intel Xeon), summing to 48 min.", "BoltzTraP2, band interpolation and Boltzmann transport, 4 runs (30 atoms, 6 bands): from 2 s (57 irreducible k-points) to 5 s (1,009 irreducible k-points) on 4 vCPUs (AMD EPYC), summing to 13 s.", "Together these used 13 vCPU-hours."]}}